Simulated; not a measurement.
{"material": "amorphous SiO₂/largely crystalline HfO₂ with an oxide layer of 50% Ba and 50% Te", "family": "dipole layers between amorphous silica and largely crystalline hafnia", "design": {"dopant": "Te", "codopant": "Ba", "share": 50}, "added_cations_1e14_per_cm2": {"Ba": 3.63, "Te": 3.63}, "method": "Learned potentials made this structure. NEP89 quenched the two films, and PET-MAD relaxed them, and then, with every mass set to 25 u, melted the middle of the stack at 5000 K, held it at 3200 K for 4.5 ps, cooled it to 1400 K in 9 ps and then to 100 K, and relaxed it. r²SCAN at 500 eV (PAW, Γ point, dipole correction) then relaxed it for up to 12 steps, towards 0.12 eV/Å. Atoms tagged 0 stayed where the potentials put them, and those tagged 2 moved as one body. The undoped stacks' and crystalline oxides' values were calculated beforehand in the DFT code, with the same PAW files. A threshold shift is the vacuum step of a blank, which is the same stack with a layer of HfO₂, less this stack's.", "check_against_measurements": "This method missed its check: for six elements, differences between mean shifts were 0.32 V off, where 0.25 was allowed and predicting no change gives 0.44. That supports a large change's direction, and not its size. The other quantities are unchecked. No measured shift was compared for Ba. No measured shift was compared for Te.", "limits": "There is no silicon channel, gate metal or fixed charge, and the layer was put at the interface by hand. The potentials have no explicit long-range electrostatics. PET-MAD's energies favour large dipoles more than r²SCAN's do, so it probably exaggerates differences between layers. The slab's free faces can set its gap. The melt's height is fixed by an assumed volume for each oxide, which the added thickness mostly repeats.", "note": "This is one small glass. Its step scatters from glass to glass by 0.6 to 1.2 V, depending on the layer, so only the mean of many is a prediction. A state's shares are as the DFT code divides it among the atoms, and another division would give other shares.", "zero_of_the_shifts": "The blank only adds HfO₂ to HfO₂, which should shift nothing, yet its vacuum step lies 0.26 ± 0.05 V from that of the stack with no layer, for an unknown cause. So the zero of these shifts is unsure by about that much, and those from the blank were mostly more negative than the measured ones.", "threshold_shift_of_all_cells_V": {"mean": -1.042, "standard_error": 0.08, "cells": 127, "mean_from_the_stack_with_no_layer": -0.766}, "r2SCAN": {"vacuum_step_hafnia_less_silica_eV": -0.954, "slab_gap_eV": 3.36, "highest_filled_state_shares": {"O": 0.76, "Si": 0.01, "Hf": 0.02, "Ba": 0.02, "Te": 0.2}, "lowest_empty_state_shares": {"O": 0.47, "Si": 0.03, "Hf": 0.02, "Ba": 0.01, "Te": 0.47}, "threshold_shift_V": -0.429, "largest_force_left_eV_per_angstrom": 0.11, "dopants": {"Ba": {"effective_coordination_number": 6.07, "oxygen_bond_angstrom": 2.72, "share_of_its_oxygens_on_Si": 0.36, "share_of_its_oxygens_on_Hf": 0.45}, "Te": {"effective_coordination_number": 3.05, "oxygen_bond_angstrom": 1.905, "share_of_its_oxygens_on_Si": 0.23, "share_of_its_oxygens_on_Hf": 0.46}}, "Si_O_Si_bridges": 45, "oxygens_on_one_Si": 6, "O_O_bonds": 0}, "structure_from_the_learned_potentials": {"cell_angstrom": [10.5, 10.5, 30.0], "elements": "O O O O O O O O Si O Si O O O Si O Si O O Si O Si O O Si Si Si O O O Si O O O Si O Si O O O Si O O O O O O O O Si Si Si Si O Si O O O O Si O O Si O Si O Si O O O Si Si Hf O O Hf Hf O O O O Hf O O O O O Hf O Hf O O O O Hf O O Hf O Hf O Hf O O O O O O Hf O O O O Hf Hf Hf O Hf O O Hf O O O Hf O Hf O O O Hf Hf O O Hf O Hf O O O Hf O Hf O Ba O Ba Te Ba Ba O O O O Te O O O Te O O O O Te", "tags": "00101010110110110010100000011110010101010110100010100010111100111010101121212222121221211112112121121212221122221211212211212212212211211112121111111111111111111111", "positions_angstrom": [[5.346, 7.885, 5.62], [6.791, 5.822, 6.021], [7.144, 10.042, 10.765], [0.037, 2.566, 6.836], [7.801, 8.092, 12.396], [3.437, 4.273, 8.255], [6.858, 5.74, 12.592], [1.665, 0.792, 5.868], [3.857, 8.4, 12.986], [8.38, 3.821, 12.118], [1.586, 2.216, 6.63], [7.184, 4.886, 10.013], [1.546, 9.934, 10.183], [2.336, 8.826, 7.366], [7.899, 0.649, 9.693], [1.724, 3.542, 9.982], [7.77, 0.373, 6.469], [4.191, 5.452, 5.996], [5.64, 3.543, 11.893], [1.474, 7.513, 7.843], [4.488, 1.264, 12.534], [8.383, 5.905, 6.29], [7.542, 0.557, 8.064], [5.347, 9.317, 7.816], [9.937, 8.491, 6.08], [5.214, 8.133, 8.931], [2.143, 9.734, 6.005], [0.708, 1.656, 11.354], [3.629, 7.137, 13.924], [3.922, 8.611, 9.757], [0.263, 0.176, 10.838], [5.153, 6.782, 8.016], [8.458, 3.424, 8.155], [0.412, 0.585, 16.928], [2.932, 2.97, 9.07], [2.915, 3.197, 12.241], [5.375, 6.476, 6.419], [5.275, 8.608, 12.213], [8.534, 5.994, 7.915], [2.611, 8.326, 11.911], [9.028, 3.075, 6.657], [3.928, 1.57, 15.177], [9.748, 4.911, 10.099], [8.937, 9.77, 6.17], [0.531, 4.099, 12.308], [9.098, 7.178, 5.543], [3.725, 9.862, 5.564], [1.899, 6.135, 7.063], [9.515, 0.206, 9.83], [8.52, 4.809, 9.026], [6.657, 8.613, 11.361], [2.922, 4.879, 6.824], [5.168, 9.394, 6.188], [10.449, 7.977, 7.534], [3.56, 0.816, 13.859], [0.84, 8.941, 5.301], [6.389, 7.786, 9.989], [10.327, 9.913, 12.247], [7.569, 1.968, 10.466], [1.47, 3.063, 11.491], [6.382, 10.398, 5.755], [2.355, 1.893, 8.016], [2.424, 8.567, 10.323], [4.077, 2.36, 10.056], [6.949, 4.464, 11.557], [8.192, 1.866, 5.961], [4.325, 2.619, 11.64], [2.261, 3.598, 6.032], [1.68, 7.395, 9.46], [8.988, 4.465, 5.806], [9.673, 4.751, 11.713], [8.101, 6.686, 13.177], [3.916, 2.405, 24.274], [9.779, 6.339, 20.012], [2.628, 4.158, 24.644], [5.689, 7.701, 18.809], [1.251, 4.157, 23.174], [0.129, 9.408, 22.877], [7.909, 5.9, 22.683], [7.903, 9.402, 22.683], [3.81, 5.135, 15.668], [3.913, 9.405, 24.274], [6.748, 9.479, 19.135], [5.382, 5.906, 22.876], [5.067, 7.655, 24.695], [6.71, 4.183, 21.088], [2.655, 9.406, 22.691], [8.339, 6.299, 16.875], [3.962, 0.698, 20.947], [0.183, 4.416, 19.257], [7.014, 9.928, 14.767], [7.873, 7.654, 24.635], [6.661, 0.627, 21.079], [3.785, 9.711, 13.962], [1.25, 7.658, 23.176], [10.061, 7.383, 17.231], [2.622, 0.656, 24.646], [2.747, 9.521, 20.562], [1.733, 7.704, 20.933], [3.919, 5.905, 24.272], [9.603, 9.168, 19.471], [6.502, 4.157, 23.169], [5.664, 0.19, 17.148], [10.314, 7.658, 24.699], [5.069, 4.156, 24.696], [2.625, 7.658, 24.647], [6.428, 2.218, 19.038], [3.79, 4.006, 20.068], [9.162, 9.405, 24.267], [2.659, 5.909, 22.69], [0.131, 2.408, 22.878], [5.378, 9.408, 22.879], [9.587, 4.741, 17.482], [9.164, 2.407, 24.267], [5.313, 0.567, 19.378], [0.11, 0.589, 19.176], [5.065, 0.657, 24.698], [2.764, 2.359, 20.358], [7.872, 0.658, 24.632], [10.312, 0.656, 24.696], [0.409, 7.658, 18.993], [9.133, 0.879, 20.558], [7.875, 4.159, 24.644], [7.077, 7.663, 21.003], [6.495, 0.657, 23.166], [7.905, 2.414, 22.684], [8.029, 9.556, 20.631], [0.134, 5.908, 22.883], [10.316, 4.155, 24.698], [1.379, 0.583, 20.902], [1.248, 0.657, 23.174], [9.163, 5.904, 24.27], [7.239, 6.253, 18.722], [1.057, 2.529, 19.079], [6.498, 7.657, 23.166], [4.524, 6.756, 20.081], [2.915, 5.733, 20.533], [1.392, 4.216, 21.038], [4.519, 7.353, 17.132], [2.657, 2.403, 22.692], [7.904, 5.763, 20.564], [5.379, 2.408, 22.878], [7.743, 2.445, 20.475], [9.12, 1.862, 18.226], [3.14, 9.941, 16.782], [9.065, 3.955, 20.287], [1.47, 6.14, 14.832], [5.173, 6.419, 15.545], [7.387, 1.278, 13.031], [4.983, 3.141, 17.023], [8.383, 6.638, 14.756], [1.148, 8.729, 14.619], [3.628, 1.541, 18.631], [6.53, 5.268, 16.363], [0.366, 10.282, 14.09], [4.223, 9.23, 19.203], [9.519, 6.153, 12.493], [1.539, 9.459, 18.863], [7.352, 9.972, 16.58], [8.676, 1.854, 15.358], [7.074, 8.068, 16.926], [1.889, 0.89, 13.636], [1.645, 5.896, 18.888], [9.996, 2.286, 16.59]]}, "structure_after_r2SCAN": {"cell_angstrom": [10.5, 10.5, 30.0], "elements": "O O O O O O O O Si O Si O O O Si O Si O O Si O Si O O Si Si Si O O O Si O O O Si O Si O O O Si O O O O O O O O Si Si Si Si O Si O O O O Si O O Si O Si O Si O O O Si Si Hf O O Hf Hf O O O O Hf O O O O O Hf O Hf O O O O Hf O O Hf O Hf O Hf O O O O O O Hf O O O O Hf Hf Hf O Hf O O Hf O O O Hf O Hf O O O Hf Hf O O Hf O Hf O O O Hf O Hf O Ba O Ba Te Ba Ba O O O O Te O O O Te O O O O Te", "tags": "00101010110110110010100000011110010101010110100010100010111100111010101121212222121221211112112121121212221122221211212211212212212211211112121111111111111111111111", "positions_angstrom": [[5.346, 7.885, 5.62], [6.791, 5.822, 6.021], [7.098, 10.113, 10.725], [0.037, 2.566, 6.836], [7.847, 8.181, 12.31], [3.437, 4.273, 8.255], [6.874, 5.843, 12.505], [1.665, 0.792, 5.868], [3.858, 8.489, 12.938], [8.37, 3.889, 12.108], [1.586, 2.216, 6.63], [7.187, 4.928, 9.984], [1.557, 9.976, 10.088], [2.336, 8.826, 7.366], [7.896, 0.693, 9.685], [1.716, 3.544, 9.963], [7.77, 0.373, 6.469], [4.191, 5.452, 5.996], [5.622, 3.647, 11.864], [1.474, 7.513, 7.843], [4.51, 1.329, 12.451], [8.383, 5.905, 6.29], [7.542, 0.557, 8.064], [5.347, 9.317, 7.816], [9.937, 8.491, 6.08], [5.214, 8.133, 8.931], [2.143, 9.734, 6.005], [0.705, 1.664, 11.339], [3.617, 7.267, 13.929], [3.919, 8.606, 9.736], [0.28, 0.182, 10.802], [5.153, 6.782, 8.016], [8.458, 3.424, 8.155], [0.376, 0.561, 16.654], [2.932, 2.97, 9.07], [2.916, 3.245, 12.198], [5.375, 6.476, 6.419], [5.287, 8.628, 12.176], [8.534, 5.994, 7.915], [2.608, 8.408, 11.878], [9.028, 3.075, 6.657], [4.002, 1.684, 15.074], [9.777, 4.856, 10.048], [8.937, 9.77, 6.17], [0.513, 4.101, 12.291], [9.098, 7.178, 5.543], [3.725, 9.862, 5.564], [1.899, 6.135, 7.063], [9.503, 0.234, 9.832], [8.52, 4.809, 9.026], [6.661, 8.677, 11.324], [2.922, 4.879, 6.824], [5.168, 9.394, 6.188], [10.449, 7.977, 7.534], [3.581, 0.924, 13.781], [0.84, 8.941, 5.301], [6.406, 7.82, 9.967], [10.442, 9.863, 12.186], [7.574, 2.031, 10.431], [1.462, 3.075, 11.475], [6.382, 10.398, 5.755], [2.355, 1.893, 8.016], [2.417, 8.606, 10.289], [4.102, 2.392, 10.026], [6.95, 4.533, 11.531], [8.192, 1.866, 5.961], [4.334, 2.694, 11.598], [2.261, 3.598, 6.032], [1.673, 7.408, 9.458], [8.988, 4.465, 5.806], [9.682, 4.767, 11.662], [8.158, 6.762, 13.036], [3.988, 2.313, 23.951], [9.832, 6.246, 19.694], [2.699, 4.066, 24.321], [5.771, 7.622, 18.517], [1.323, 4.065, 22.852], [0.2, 9.315, 22.555], [7.98, 5.808, 22.361], [7.975, 9.31, 22.36], [3.865, 5.11, 15.407], [3.985, 9.313, 23.952], [6.834, 9.404, 18.831], [5.454, 5.814, 22.554], [5.139, 7.563, 24.372], [6.772, 4.077, 20.755], [2.726, 9.313, 22.369], [8.374, 6.194, 16.624], [4.036, 0.611, 20.662], [0.247, 4.319, 18.996], [7.187, 9.871, 14.56], [7.944, 7.562, 24.313], [6.739, 0.543, 20.762], [3.828, 9.823, 13.869], [1.322, 7.566, 22.853], [10.195, 7.22, 16.94], [2.694, 0.563, 24.323], [2.816, 9.443, 20.256], [1.805, 7.606, 20.604], [3.99, 5.813, 23.949], [9.667, 9.071, 19.159], [6.574, 4.065, 22.846], [5.736, 0.06, 16.875], [10.385, 7.566, 24.376], [5.141, 4.064, 24.374], [2.696, 7.566, 24.325], [6.495, 2.118, 18.729], [3.835, 3.911, 19.677], [9.233, 9.313, 23.944], [2.73, 5.817, 22.368], [0.203, 2.316, 22.555], [5.449, 9.315, 22.556], [9.635, 4.594, 17.191], [9.235, 2.314, 23.945], [5.386, 0.476, 19.084], [0.166, 0.505, 18.876], [5.136, 0.564, 24.376], [2.825, 2.265, 20.066], [7.943, 0.566, 24.309], [10.383, 0.564, 24.373], [0.484, 7.569, 18.712], [9.21, 0.77, 20.266], [7.946, 4.067, 24.322], [7.121, 7.575, 20.676], [6.566, 0.565, 22.844], [7.977, 2.322, 22.361], [8.103, 9.469, 20.324], [0.206, 5.816, 22.56], [10.388, 4.063, 24.375], [1.448, 0.506, 20.588], [1.32, 0.565, 22.851], [9.235, 5.812, 23.947], [7.269, 6.124, 18.434], [1.141, 2.448, 18.776], [6.569, 7.565, 22.843], [4.585, 6.626, 19.735], [2.981, 5.642, 20.209], [1.475, 4.123, 20.727], [4.626, 7.304, 16.824], [2.728, 2.311, 22.369], [7.958, 5.661, 20.266], [5.451, 2.315, 22.556], [7.837, 2.351, 20.141], [9.192, 1.89, 18.021], [3.194, 9.913, 16.543], [9.152, 3.884, 20.061], [1.433, 6.223, 14.917], [5.22, 6.368, 15.232], [7.36, 1.362, 12.996], [4.917, 3.269, 16.976], [8.51, 6.647, 14.589], [1.191, 8.815, 14.569], [3.671, 1.415, 18.355], [6.604, 5.212, 16.046], [0.385, 10.336, 14.026], [4.308, 9.126, 18.939], [9.539, 6.229, 12.303], [1.603, 9.378, 18.565], [7.445, 9.896, 16.374], [8.665, 1.968, 15.202], [7.2, 7.994, 16.694], [1.91, 0.967, 13.616], [1.706, 5.79, 18.566], [10.036, 2.341, 16.375]]}, "run_times": ["melt and quench of 2 cells with the learned potential PET-MAD, 64 runs (164 atoms): 2,436 to 5,922 s each on 4 vCPUs (AMD EPYC, Intel Xeon).", "r²SCAN relaxation, 127 runs (164 atoms): 134 to 1,048 s each on 16 vCPUs (AMD EPYC, Intel Xeon).", "HSE06 single point, 4 runs (164 atoms): 400 to 877 s each on 16 vCPUs (AMD EPYC, Intel Xeon)."]}